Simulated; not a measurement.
{"formula": "Li7OsO6", "space_group": "P1", "property": "effective masses", "method": {"name": "r²SCAN without spin–orbit coupling or phonons, as the bare bands' conductivity masses, averaged over each edge's carriers at 300 K", "program": "The DFT code and BoltzTraP2 26.3.1"}, "notes": ["A carrier's mass is the harmonic mean over directions.", "The distance to the next band is the least at one k-point, among the states within 0.1 eV of the edge.", "Spin–orbit coupling on its heavy atoms can change the masses markedly.", "The moments are held in their order, which a real crystal may have lost at 300 K. Another order, even of nearly the same energy, can halve or double a heavy mass.", "Values are capped at 50 mₑ. A heavier mass is only rough, and the interpolation's noise can make it far too light.", "The remaining notes are on the crystal's structure and ground state.", "With spin–orbit coupling a gap in r²SCAN is usually too narrow, so it needn't be nearer the real one than the gap without.", "The magnetic orders were compared without spin–orbit coupling, which is strong on Os, and can change which is lowest.", "r²SCAN can choose the wrong magnetic order, or give one to a crystal that really has none."], "caution": "Some of these results are doubtful; see the notes after them.", "values": {"electron_mass_mₑ": 5.9, "electron_masses_by_direction_mₑ": {"at 3° from c": 3.0, "at 2° from b": 6.1, "normal to the bc plane": "over 50"}, "electron_density_of_states_mass_mₑ": 7.2, "effective_density_of_conduction_states_at_300_K_per_cm3": 4.9e+20, "distance_to_the_next_conduction_band_of_its_spin_eV": 0.09, "hole_mass_mₑ": 10, "hole_masses_by_direction_mₑ": {"at 3° from c": 6.6, "at 10° from the normal to the ac plane": 11, "at 23° from the normal to the bc plane": 19}, "hole_density_of_states_mass_mₑ": 10, "effective_density_of_valence_states_at_300_K_per_cm3": 8.4e+20, "distance_to_the_next_valence_band_of_its_spin_eV": 0.03}, "structure": {"cell": {"a": 5.28, "b": 5.368, "c": 5.767, "alpha": 90.95, "beta": 115.86, "gamma": 119.41}, "sites": [["Li", "1a", 0, 0, 0], ["Li", "1a", 0.04, 0.8528, 0.4264], ["Li", "1a", 0.1495, 0.2544, 0.7283], ["Li", "1a", 0.4512, 0.7512, 0.01], ["Li", "1a", 0.5921, 0.1297, 0.3782], ["Li", "1a", 0.6836, 0.3518, 0.0047], ["Li", "1a", 0.8959, 0.5978, 0.7419], ["Os", "1a", 0.3036, 0.5039, 0.3846], ["O", "1a", 0.1412, 0.7271, 0.1428], ["O", "1a", 0.1566, 0.5846, 0.6199], ["O", "1a", 0.4159, 0.3953, 0.1248], ["O", "1a", 0.4509, 0.2766, 0.6116], ["O", "1a", 0.768, 0.8648, 0.6053], ["O", "1a", 0.8484, 0.1288, 0.1793]], "relaxed_in": "r²SCAN", "starting_structure": "a calculated one from the Materials Project"}, "ground_state": {"method": "r²SCAN", "program": "dft", "energy_above_hull_meV_per_atom": 2, "magnetic_order": "antiferromagnetic"}, "notes_on_the_results": {"notes": ["Electrons: 2.98 mₑ at 3° from c, 6.11 at 2° from b and 170 normal to the bc plane, with a harmonic mean of 5.94. Their density-of-states mass, with all bands and valleys, is 7.23 mₑ. At the edge's own wavevector, the next band of its spin lies 0.20 eV higher. Among the states within 0.1 eV of the edge, that vertical distance falls to about 0.09 eV.", "The gap of these bands, 1.56 eV, is well under HSE06's, 2.83, so their edges may be other states than the real ones, or have other shapes.", "The magnetic cell is twice as large as the crystal's primitive cell. That folds the bands, so the next band can be the same one, brought from another wavevector.", "The remaining notes are on the crystal's structure and ground state.", "Without a U, the gap in r²SCAN of a compound with moments on an open d shell can be several times too narrow."], "on_the_method": {"known_error": "We have no test on magnets or on bands as narrow as its electrons' and holes', whose masses depend strongly on the functional, and whose real carriers often hop as small polarons."}}, "run_times": {"this_property": ["r²SCAN single point with band energies, 4 runs (28 atoms, 196 k-points, spin-polarised): from 25 s (bands at 106 k-points) to 3.5 min (bands at 320 k-points) on 16 vCPUs, summing to 8.1 min.", "BoltzTraP2, band interpolation and Boltzmann transport (28 atoms, 12 bands, 372 irreducible k-points): 7 s on 4 vCPUs (AMD EPYC).", "Together these used 2.2 vCPU-hours."]}}